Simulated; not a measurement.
{"formula": "ZrC", "space_group": "Fm-3m", "property": "vacancy", "of": {"defect": "Zr vacancy", "charge": 0}, "method": {"name": "r²SCAN supercell, relaxed in a fixed cell", "program": "dft", "known_error": "In 25 pure metals the vacancy's energy was 0.3 eV from the measured one on average and up to 1.1 eV off; no alloy or metallic compound was checked, and of magnetic compounds only two oxides, whose O vacancies were 0.3 and 0.9 eV too high."}, "notes": ["It is in a supercell of 54 atoms that repeats every 10.0 Å.", "In the compound the chemical potential of Zr is at most its element's, and wherever it is lower, the vacancy costs less by as much."], "values": {"formation_energy_with_its_atom_put_in_its_element_eV": 8.46, "the_same_with_no_atom_moved_eV": 10.42, "may_be_far_lower_in_a_larger_supercell": true, "element_as": "ω-Zr (space group P6/mmm, lower in r²SCAN than its usual form)", "change_of_net_moment_muB": 0.0}, "structure": {"cell": {"a": 4.711}, "sites": [["Zr", "4a", 0, 0, 0], ["C", "4b", 0.5, 0.5, 0.5]], "relaxed_in": "r²SCAN", "starting_structure": "a measured one from the Crystallography Open Database"}, "ground_state": {"method": "r²SCAN", "program": "dft", "energy_above_hull_meV_per_atom": 0, "magnetic_order": "none"}, "notes_on_the_results": {"notes": ["Relaxing moves the nearest atoms: 6 C by between 1.09 Å inwards and 0.17 Å outwards. That counts only the distance from the site, and the whole move is up to 2.60 Å. The distances that shorten by 0.4 Å or more, to under 3.6 Å, are 2 C–C from 3.33 to 1.35 Å, 1 C–Zr from 4.08 to 2.31 Å, 2 C–Zr from 5.27 to 2.98 Å, 2 C–Zr from 4.08 to 3.57 Å, 1 C–C from 3.33 to 2.65 Å, 1 C–C from 4.71 to 2.90 Å and 1 more, which may include new bonds.", "One C lies 7.1 Å away, about as far as the supercell reaches, yet its bond to one Zr, which is 4.7 Å from the defect, goes from 2.36 to 2.25 Å. So the distortion may be that of the defect and its copies together, and a lone one's may differ. A learned potential (PET-OMat) gave DFT its first guess. It also pushed the atoms around this vacancy to look for other minima, and the lowest that it reached in that way led DFT to the form that counts. Such a search can miss a still lower one. A further starting structure for DFT had two opposite C inside the vacancy as a dimer, which published calculations find lowest in rock-salt carbides of Ti, Zr, Hf and V, though not of Nb or Ta (Smirnova et al., arXiv:2310.04841). That gave no lower form. In our tests on two such carbides, the dimer fell by 1.6 and 1.9 eV against the symmetric vacancy between supercells of 64 and 216 atoms. So a lone vacancy may cost less than it does here, and dimers in unlike supercells can't be compared closely. Also relaxed: the same site from a starting structure with a dimer, 0.48 eV higher (its largest move is C's 2.49 Å and its shortest new contact is C–C at 1.52 Å); the same site from the undistorted crystal, 1.26 eV higher (its largest move is C's 0.12 Å). That comparison is only on the relaxation's coarser k-points."]}, "run_times": {"this_property": ["The learned potential PET-OMat, relaxations of a supercell with a vacancy (53 atoms, 1 defect position): 46 s on 16 vCPUs (AMD EPYC).", "r²SCAN relaxation in a fixed cell, 4 runs (3×3×3 k-mesh, 5 steps): from 16 s to 43 s (both of those: 53 atoms) on 16 vCPUs (AMD EPYC), summing to 2.0 min.", "r²SCAN single point, 7 runs (53 atoms): from 17 s (3×3×3 k-mesh, spin-polarised) to 2.6 min (6×6×6 k-mesh) on 16 vCPUs (AMD EPYC), summing to 6.4 min.", "r²SCAN single point, 3 runs: from 3 s (2 atoms, 18×18×18 k-mesh) to 19 s (53 atoms, 3×3×3 k-mesh) on 4 vCPUs, summing to 25 s.", "Together these used 2.5 vCPU-hours.", "Its runs, timed or not, include those on the perfect crystal, but not any shared ones behind its element's energy."]}}